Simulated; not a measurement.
{"formula": "Zr2TiNi3PdAs4", "space_group": "Pm", "property": "electric field gradients and quadrupole couplings", "method": {"name": "r²SCAN", "program": "our DFT code", "known_error": "In our tests on 74 crystals, 83 quadrupole couplings of various elements lay typically 10% from the measured ones, and within 25% four times in five, though small ones can be far off."}, "notes": ["The gradients are for atoms at rest. Vzz is the tensor's principal value of largest size. A coupling is the size of eQVzz/h, for the isotope's tabulated quadrupole moment Q (Stone, IAEA, INDC(NDS)-0833, 2021). A site's number counts its element's sites in the structure's order."], "caution": "Some of these results are doubtful; see the notes after them.", "values": {"sites": {"Zr1": {"Vzz_1e21_V_per_m2": -3.87, "asymmetry": 0.18, "isotope": "91Zr", "quadrupole_coupling_size_MHz": 16.5, "highest_NQR_line_MHz": 4.9}, "Zr2": {"Vzz_1e21_V_per_m2": -6.51, "asymmetry": 0.75, "isotope": "91Zr", "quadrupole_coupling_size_MHz": 27.7, "highest_NQR_line_MHz": 7.64}, "Ti": {"Vzz_1e21_V_per_m2": -1.61, "asymmetry": 0.73, "isotope": "49Ti", "quadrupole_coupling_size_MHz": 9.61, "highest_NQR_line_MHz": 1.94}, "Ni1": {"Vzz_1e21_V_per_m2": 1.42, "asymmetry": 0.07, "isotope": "61Ni", "quadrupole_coupling_size_MHz": 5.58, "highest_NQR_line_MHz": 2.79}, "Ni2": {"Vzz_1e21_V_per_m2": -1.69, "asymmetry": 0.41, "isotope": "61Ni", "quadrupole_coupling_size_MHz": 6.6, "highest_NQR_line_MHz": 3.39}, "Ni3": {"Vzz_1e21_V_per_m2": 1.69, "asymmetry": 0.81, "isotope": "61Ni", "quadrupole_coupling_size_MHz": 6.62, "highest_NQR_line_MHz": 3.66}, "Pd": {"Vzz_1e21_V_per_m2": null}, "As1": {"Vzz_1e21_V_per_m2": 14.9, "asymmetry": 0.84, "Vzz_axis": "at 46° to its shortest bond (to Ni)", "isotope": "75As", "quadrupole_coupling_size_MHz": 112, "highest_NQR_line_MHz": 62.1}, "As2": {"Vzz_1e21_V_per_m2": 0.99, "asymmetry": 0.06, "Vzz_axis": "at 89° to its shortest bond (to Ni)", "isotope": "75As", "quadrupole_coupling_size_MHz": 7.47, "highest_NQR_line_MHz": 3.74}, "As3": {"Vzz_1e21_V_per_m2": 3.88, "asymmetry": 0.25, "Vzz_axis": "towards a neighbouring Pd", "isotope": "75As", "quadrupole_coupling_size_MHz": 29.2, "highest_NQR_line_MHz": 14.8}, "As4": {"Vzz_1e21_V_per_m2": 10.2, "asymmetry": 0.42, "Vzz_axis": "towards a neighbouring Ni", "isotope": "75As", "quadrupole_coupling_size_MHz": 76.6, "highest_NQR_line_MHz": 39.4}}}, "structure": {"cell": {"a": 6.365, "b": 3.782, "c": 7.312, "beta": 90.59}, "sites": [["Zr", "1a", 0, 0, 0], ["Zr", "1b", 0.0653, 0.5, 0.3744], ["Ti", "1a", 0.5087, 0, 0.8644], ["Ni", "1a", 0.4002, 0, 0.2412], ["Ni", "1a", 0.9034, 0, 0.6246], ["Ni", "1b", 0.6856, 0.5, 0.1226], ["Pd", "1b", 0.1747, 0.5, 0.7456], ["As", "1a", 0.3235, 0, 0.5544], ["As", "1a", 0.7627, 0, 0.3161], ["As", "1b", 0.3131, 0.5, 0.068], ["As", "1b", 0.7669, 0.5, 0.7893]], "relaxed_in": "r²SCAN", "starting_structure": "a calculated one from the Open Quantum Materials Database"}, "ground_state": {"method": "r²SCAN", "program": "our DFT code", "energy_above_hull_meV_per_atom": 43, "magnetic_order": "none"}, "notes_on_the_results": {"notes": ["In 10²¹ V/m², Vzz comes out as +2.82 (asymmetry 0.07) at Pd. That isn't given as a value, since it's what is left of large parts that cancel, on which our codes have disagreed.", "By Löwdin's projections, As1's p orbital along the axis of Vzz holds 1.17 electrons, and the two across it 1.32 each on average; As3's p orbital along the axis of Vzz holds 1.32 electrons, and the two across it 1.33 each on average; As4's p orbital along the axis of Vzz holds 1.24 electrons, and the two across it 1.33 each on average. These counts move charge from anions to cations, so they compare only between sites with like neighbours, and to about 0.03 electron. In our tests an imbalance of under 0.2 electron followed the gradient poorly.", "The gradient at Ni1, Ni2 and Ni3 is less sure than the known error says. In our repeats of gradients over 0.3 × 10²¹ V/m² that passed our other checks, our DFT code's and VASP's sizes differed by over a quarter at 17 of 48 sites of Ni and 12 of 44 of Ir, against 4% of all others.", "At Zr1, Zr2, Ti, Ni1, Ni2 and Ni3, a coarser mesh of k-points may change the gradient by up to a quarter, or by 0.04 × 10²¹ V/m² where it is small.", "Where the asymmetry is near 1, Vzz's sign and axis say little."]}, "run_times": {"this_property": ["Our DFT code, r²SCAN single point with electric field gradients, 2 runs (11 atoms): 25 s (500 k-points) and 50 s (1,008 k-points) on 16 vCPUs (AMD EPYC).", "Our DFT code, r²SCAN single point (11 atoms, 500 k-points): 24 s on 16 vCPUs (AMD EPYC).", "Together these used 26 vCPU-minutes."]}}